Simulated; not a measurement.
{"formula": "CaMn4Al8", "space_group": "I4/mmm", "property": "electric field gradients and quadrupole couplings", "method": {"name": "r²SCAN", "program": "dft", "known_error": "In our tests on 74 crystals, none a known magnet or with a U, 83 quadrupole couplings lay typically 10% from the measured ones, but small ones can be far off, and in four salts with nearly degenerate d orbitals Fe's Mössbauer splittings were mostly 1.6 to 3 times too large."}, "notes": ["The gradients are for atoms at rest. Vzz is the tensor's principal value of largest size. A coupling is the size of eQVzz/h, for the isotope's tabulated quadrupole moment Q (Stone, IAEA, INDC(NDS)-0833, 2021). A site's number counts its element's sites in the structure's order.", "The remaining notes are on the crystal's structure and ground state.", "r²SCAN can give a metal moments that are too large, or that the real one lacks, and can choose the wrong order."], "caution": "Some of these results are doubtful; see the notes after them.", "structure": {"cell": {"a": 8.929, "c": 5.205}, "sites": [["Ca", "2a", 0, 0, 0], ["Mn", "8f", 0.25, 0.25, 0.25], ["Al", "8i", 0.3432, 0, 0], ["Al", "8j", 0.2719, 0.5, 0]], "relaxed_in": "r²SCAN", "starting_structure": "a calculated one from the Materials Project"}, "values": {"sites": {"Ca": {"Vzz_1e21_V_per_m2": 1.56, "asymmetry": 0.06, "isotope": "43Ca", "quadrupole_coupling_size_MHz": 1.54, "highest_NQR_line_MHz": 0.329}, "Mn": {"Vzz_1e21_V_per_m2": -5.86, "asymmetry": 0.44, "isotope": "55Mn", "quadrupole_coupling_size_MHz": 46.8, "highest_NQR_line_MHz": 13.6}, "Al1": {"Vzz_1e21_V_per_m2": -2.12, "asymmetry": 0.55, "Vzz_axis": "at right angles to c", "isotope": "27Al", "quadrupole_coupling_size_MHz": 7.53, "highest_NQR_line_MHz": 2.15}, "Al2": {"Vzz_1e21_V_per_m2": 3.19, "asymmetry": 0.58, "Vzz_axis": "at right angles to c", "isotope": "27Al", "quadrupole_coupling_size_MHz": 11.3, "highest_NQR_line_MHz": 3.21}}}, "ground_state": {"method": "r²SCAN", "program": "dft", "energy_above_hull_meV_per_atom": 16, "magnetic_order": "antiferromagnetic"}, "notes_on_the_results": {"notes": ["By Löwdin's projections, Al1's p orbital along the axis of Vzz holds 0.88 electrons, and the two across it 0.73 each on average; Al2's p orbital along the axis of Vzz holds 0.68 electrons, and the two across it 0.88 each on average. These counts move charge from anions to cations, so they compare only between sites with like neighbours, and to about 0.03 electron. In our tests an imbalance of under 0.2 electron followed the gradient poorly.", "At Ca and Mn, a coarser mesh of k-points may change the gradient by up to a quarter, or by 0.04 × 10²¹ V/m² where it is small.", "The gradients are those of the magnetic state, whose order, uneven filling of the orbitals or slight distortion can give a site a gradient or an asymmetry that the structure's symmetry forbids. Where it makes a site's atoms differ, the largest is given. Vzz runs from −2.12 to −1.84 at Al1, from −3.07 to +3.19 at Al2 and from −5.86 to −4.77 at Mn. An NQR line leaves out the hyperfine field of that order, which would split it.", "The remaining notes are on the crystal's structure and ground state.", "A non-collinear magnetic order, of which none was calculated, is likely to be lower.", "In its magnetic order, a distortion strains the crystal by up to 0.3% and shifts atoms by up to 0.05 Å, which is averaged out in the structure that is given."]}, "run_times": {"this_property": ["r²SCAN single point with electric field gradients, 2 runs (26 atoms, spin-polarised): 52 s (240 k-points) and 69 s (128 k-points) on 16 vCPUs (AMD EPYC).", "r²SCAN single point (26 atoms, 324 k-points, spin-polarised): 5.9 min on 16 vCPUs (AMD EPYC).", "Together these used 2.1 vCPU-hours."]}}